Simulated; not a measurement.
{"formula": "La6Pd13Zn4", "space_group": "Im-3m", "property": "shifts of the vibrations at Γ with pressure", "method": {"name": "harmonic modes at Γ, from force constants by perturbation theory in r²SCAN, in cells with 2% less and more volume, with the shape and atoms relaxed", "program": "The DFT code, with our own scripts for the modes and their slopes", "known_error": "In our only test on a metal, Sb, the slope was nearly twice the measured one, while in 14 insulators without moments, half of 62 measured slopes, all under 10 cm⁻¹ per GPa, were met within 0.4."}, "notes": ["A Grüneisen parameter is −d ln ν/d ln V, and a slope is that times the frequency over the bulk modulus, both at zero pressure and 0 K.", "Under 50 cm⁻¹ neither a Grüneisen parameter nor a slope counts as a value, since a small error in the forces can change them much.", "In our tests, two codes' Grüneisen parameters differed by up to 0.15 for lines above 170 cm⁻¹, and mostly by up to 0.4 for those from 90 to 150, and none under 90 was compared. For a line near 90 cm⁻¹ that pressure softens fast, they were −5.9 and −4.4.", "In our tests on 20 non-magnetic metals in r²SCAN, 1.5 times the k-points along each axis changed the highest line's Grüneisen parameter by 3% or less in 18, and by 10 and 14% in the other two.", "The k-points can move a metal's low modes far: in our tests a denser mesh raised one by half in one metal, and made a large imaginary one real in another."], "caution": "Some of these results are doubtful; see the notes after them.", "structure": {"cell": {"a": 9.713}, "sites": [["La", "12e", 0.3046, 0, 0], ["Pd", "2a", 0, 0, 0], ["Pd", "24h", 0, 0.3286, 0.3286], ["Zn", "8c", 0.25, 0.25, 0.25]], "relaxed_in": "r²SCAN", "starting_structure": "a calculated one from the Materials Project"}, "values": {"highest_mode_slope_cm-1_per_GPa": 4.7, "highest_mode_gruneisen_parameter": 2.59, "least_gruneisen_parameter_of_modes_from_50_cm-1": 0.6, "modes": [{"frequency_cm-1": 10, "symmetry": "A2g", "allowed_in": "neither Raman nor infrared", "gruneisen_parameter": null, "slope_cm-1_per_GPa": null, "kinetic_energy_and_motion": "Pd 100%"}, {"frequency_cm-1": 58, "symmetry": "T1u", "allowed_in": "infrared", "gruneisen_parameter": 1.7, "slope_cm-1_per_GPa": 0.9, "kinetic_energy_and_motion": "Pd 89%"}, {"frequency_cm-1": 65, "symmetry": "T2u", "allowed_in": "neither Raman nor infrared", "gruneisen_parameter": 1.6, "slope_cm-1_per_GPa": 1.0, "kinetic_energy_and_motion": "Pd 67%, La 24%"}, {"frequency_cm-1": 68, "symmetry": "Eg", "allowed_in": "Raman", "gruneisen_parameter": 0.9, "slope_cm-1_per_GPa": 0.6, "kinetic_energy_and_motion": "Pd 67%, La 33%"}, {"frequency_cm-1": 73, "symmetry": "T1u", "allowed_in": "infrared", "gruneisen_parameter": 0.6, "slope_cm-1_per_GPa": 0.4, "kinetic_energy_and_motion": "La 50%, Pd 40%"}, {"frequency_cm-1": 77, "symmetry": "A1g", "allowed_in": "Raman", "gruneisen_parameter": 1.5, "slope_cm-1_per_GPa": 1.1, "kinetic_energy_and_motion": "Pd 98%"}, {"frequency_cm-1": 77, "symmetry": "T1g", "allowed_in": "neither Raman nor infrared", "gruneisen_parameter": 2.0, "slope_cm-1_per_GPa": 1.5, "kinetic_energy_and_motion": "Pd 69%, La 31%"}, {"frequency_cm-1": 78, "symmetry": "T2g", "allowed_in": "Raman", "gruneisen_parameter": 1.3, "slope_cm-1_per_GPa": 1.0, "kinetic_energy_and_motion": "Pd 89%"}, {"frequency_cm-1": 81, "symmetry": "T1g", "allowed_in": "neither Raman nor infrared", "gruneisen_parameter": 2.2, "slope_cm-1_per_GPa": 1.7, "kinetic_energy_and_motion": "La 63%, Pd 37%"}, {"frequency_cm-1": 85, "symmetry": "A2u", "allowed_in": "neither Raman nor infrared", "gruneisen_parameter": 1.1, "slope_cm-1_per_GPa": 0.9, "kinetic_energy_and_motion": "Pd 52%, Zn 48%"}, {"frequency_cm-1": 97, "symmetry": "T1u", "allowed_in": "infrared", "gruneisen_parameter": 0.9, "slope_cm-1_per_GPa": 0.8, "kinetic_energy_and_motion": "Zn 53%, Pd 36%"}, {"frequency_cm-1": 98, "symmetry": "T2g", "allowed_in": "Raman", "gruneisen_parameter": 2.3, "slope_cm-1_per_GPa": 2.1, "kinetic_energy_and_motion": "La 83%, Pd 17%"}, {"frequency_cm-1": 104, "symmetry": "Eu", "allowed_in": "neither Raman nor infrared", "gruneisen_parameter": 2.0, "slope_cm-1_per_GPa": 2.0, "kinetic_energy_and_motion": "Pd 52%, Zn 48%"}, {"frequency_cm-1": 104, "symmetry": "T2u", "allowed_in": "neither Raman nor infrared", "gruneisen_parameter": 1.8, "slope_cm-1_per_GPa": 1.8, "kinetic_energy_and_motion": "La 62%, Pd 34%"}, {"frequency_cm-1": 110, "symmetry": "A2u", "allowed_in": "neither Raman nor infrared", "gruneisen_parameter": 1.9, "slope_cm-1_per_GPa": 1.9, "kinetic_energy_and_motion": "Zn 52%, Pd 48%"}, {"frequency_cm-1": 113, "symmetry": "T1u", "allowed_in": "infrared", "gruneisen_parameter": 2.3, "slope_cm-1_per_GPa": 2.5, "kinetic_energy_and_motion": "La 45%, Zn 33%, Pd 23%"}, {"frequency_cm-1": 119, "symmetry": "T1u", "allowed_in": "infrared", "gruneisen_parameter": 2.4, "slope_cm-1_per_GPa": 2.7, "kinetic_energy_and_motion": "Pd 66%, Zn 19%"}, {"frequency_cm-1": 124, "symmetry": "Eg", "allowed_in": "Raman", "gruneisen_parameter": 1.5, "slope_cm-1_per_GPa": 1.8, "kinetic_energy_and_motion": "La 67%, Pd 33%"}, {"frequency_cm-1": 131, "symmetry": "T1u", "allowed_in": "infrared", "gruneisen_parameter": 2.3, "slope_cm-1_per_GPa": 2.9, "kinetic_energy_and_motion": "Pd 46%, La 35%, Zn 19%"}, {"frequency_cm-1": 147, "symmetry": "A1g", "allowed_in": "Raman", "gruneisen_parameter": 1.9, "slope_cm-1_per_GPa": 2.6, "kinetic_energy_and_motion": "La 98%"}, {"frequency_cm-1": 151, "symmetry": "T2g", "allowed_in": "Raman", "gruneisen_parameter": 2.5, "slope_cm-1_per_GPa": 3.7, "kinetic_energy_and_motion": "Pd 94%"}, {"frequency_cm-1": 152, "symmetry": "T1g", "allowed_in": "neither Raman nor infrared", "gruneisen_parameter": 2.6, "slope_cm-1_per_GPa": 3.7, "kinetic_energy_and_motion": "Pd 93%"}, {"frequency_cm-1": 156, "symmetry": "T2u", "allowed_in": "neither Raman nor infrared", "gruneisen_parameter": 2.6, "slope_cm-1_per_GPa": 3.9, "kinetic_energy_and_motion": "Pd 89%"}, {"frequency_cm-1": 158, "symmetry": "Eg", "allowed_in": "Raman", "gruneisen_parameter": 2.6, "slope_cm-1_per_GPa": 4.0, "kinetic_energy_and_motion": "Pd 100%"}, {"frequency_cm-1": 173, "symmetry": "T2u", "allowed_in": "neither Raman nor infrared", "gruneisen_parameter": 2.24, "slope_cm-1_per_GPa": 3.7, "kinetic_energy_and_motion": "Zn 77%"}, {"frequency_cm-1": 185, "symmetry": "T1u", "allowed_in": "infrared", "gruneisen_parameter": 2.53, "slope_cm-1_per_GPa": 4.5, "kinetic_energy_and_motion": "Zn 56%, Pd 44%"}, {"frequency_cm-1": 190, "symmetry": "Eu", "allowed_in": "neither Raman nor infrared", "gruneisen_parameter": 2.59, "slope_cm-1_per_GPa": 4.7, "kinetic_energy_and_motion": "Zn 52%, Pd 48%"}], "bulk_modulus_GPa": 105}, "ground_state": {"method": "r²SCAN", "program": "dft", "energy_above_hull_meV_per_atom": 0, "magnetic_order": "none"}, "notes_on_the_results": {"notes": ["If it's really a metal, free electrons largely hide the infrared lines.", "The lowest frequency is too near zero to tell whether the crystal would distort, since for such a vibration a real one under 20 cm⁻¹ can't be told from an imaginary one.", "In its harmonic spectrum, by frozen waves, a mode at Γ or on the zone's boundary is too soft, beside the calculation's noise, to be sure of its frequency or that it's real."]}, "run_times": {"this_property": ["r²SCAN relaxation in a fixed cell, 3 runs (23 atoms, 6×6×6 k-mesh): from 16 s (2 steps) to 23 s (4 steps) on 16 vCPUs, summing to 62 s.", "r²SCAN DFPT Γ-point phonons with their ground state, 3 runs (23 atoms, 6×6×6 k-mesh): 56 to 73 min each on 16 vCPUs (AMD EPYC), summing to 3.1 h.", "Together these used 50 vCPU-hours."]}}